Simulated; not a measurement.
{"material": "amorphous HfSiO₄", "defect": "interstitial K", "method": "These results are calculated by density functional theory, in the hybrid HSE06 unless a key names another functional. The film is modelled by 6 periodic cells, with no surface, which were chosen from 8 for a low energy, a wide gap and few dangling bonds. First the learned potential PET-MAD-S 1.6 quenched them from the melt at about 70 K/ps, with springs to keep hot anions from pairing. r²SCAN then aged each by keeping whichever of over 100 local disturbances lowered it, and r²SCAN+rVV10 relaxed it to zero stress. Plain r²SCAN then relaxed its atoms once more. Each site is a random hollow of a cell. The film only relaxes about the defect, and isn't melted or annealed with it, so an impurity that was there during growth may be bonded otherwise. The search can move the defect by a bond or more, and to another place at each charge. Our plane-wave PAW DFT code relaxed each charge at fixed volume and spin, first in r²SCAN (500 eV) from distorted starts and from the neighbouring charges' structures, and then in HSE06 (450 eV) from the best of those, at Γ. Spin–orbit coupling and zero-point motion are left out. Charged cells have Kumagai and Oba's correction, and vertical levels that of Gake et al., both in our own code, with the film's dielectric constants from perturbation theory in r²SCAN, at Γ in one to three of its cells.", "known_error": "In our tests, mostly on vacancies, H and main-group guests in oxides and nitrides, a site's thermodynamic level in HSE06 moved by 0.05 eV in VASP at the same structures (root mean square), by 0.2 in a cell four times as large, and by 0.2 with 60% more starts, which moved a mean of six sites by 0.1. Most hardly moved, and a few by 1 eV or more. Those starts moved HSE06's vertical levels by 0.4 eV, and formation energies in both HSE06 and r²SCAN by 0.2, apart from two sites in Si₃N₄. Where we compared them, HSE06's gaps of such cells lay from about 1.5 eV under measured ones (SiO₂ and AlN) to about 1 over (Nb₂O₅), so whether a level near an edge is in a real film's gap isn't settled.", "check_against_measurements": "In HSE06, eleven vertical levels in amorphous oxides were 0.9 eV from measured absorption, photoemission and detrapping energies (root mean square), which misses our bar of 0.6, though an absorption also has the attraction that these leave out. The error in a change was 1.2 eV, against 2.1 for predicting none. HSE06's thermodynamic levels in two silicate glasses failed against redox potentials in melts: under 80% of pairs were in order, and changes were worse than predicting none. A melt compensates each charge and these cells don't, and the errors follow the defect's charge, by about 1 eV for each unit.", "definitions": "A level is the Fermi level at which two relaxed charges are equal in energy, whatever barrier lies between them. A vertical level keeps the atoms of its first charge, and has no attraction between electron and hole. Each method's edges are its own highest filled and lowest empty levels of the same cell with nothing added. They can be tail states, and they and the film's own traps can lie on the miscoordinated atoms that a fast quench leaves. U is the level at which a charge gains an electron less that at which it loses one. It is given only at sites where every carrier is on or beside the defect, and the spin on the K changes in both steps with no bond between anions made or broken, so its mean needn't be the difference of the mean levels. A carrier counts as spread if under about half of it lies in a sphere of 15 atoms' volume. So small a cell can't hold a shallow, hydrogen-like state. A state with no unpaired electron is spin-restricted. Each method has its own state of each charge, which is the lowest that it found, except that one with a spread carrier has to be 0.7 eV lower to count, and one with a carrier trapped elsewhere 0.5 eV. Charges that weren't tried can be lower, as the film itself can trap further carriers. A bond is any contact within 0.45 Å of the covalent radii's sum that no third atom bridges at over 80°. Formation energies have the Fermi level at the method's own valence edge, and exchange atoms with bcc K. They leave out what the glass itself gained, where undoing the defect shows a gain. If the K held all the change, its formal valence would be the charge. An atom's spin or share is that in its Voronoi cell.", "charges_tried": ["+1", "0"], "site": "4 of 6", "place_angstrom": [0.41, 11.51, 2.31], "the_host_cells_atoms_by_number_of_bonds_in_r2scan": {"Hf": {"5": 4, "6": 9, "7": 5}, "O": {"2": 37, "3": 33, "4": 2}, "Si": {"4": 18}}, "structure_before_relaxing_made_from_the_r2scan_host": {"lattice_angstrom": [[11.671, 0.136, -0.065], [0.136, 11.793, 0.113], [-0.066, 0.114, 11.023]], "positions_angstrom": {"Hf1": [11.41, 11.2, 8.56], "Hf2": [4.65, 9.94, 5.41], "Hf3": [6.62, 8.73, 2.95], "Hf4": [5.67, 0.86, 3.98], "Hf5": [9.27, 8.8, 1.05], "Hf6": [10.23, 3.2, 1.16], "Hf7": [3.83, 8.27, 1.97], "Hf8": [5.29, 6.45, 5.55], "Hf9": [5.61, 5.52, 9.22], "Hf10": [6.31, 8.98, 8.08], "Hf11": [10.28, 2.3, 8.36], "Hf12": [6.39, 11.01, 0.47], "Hf13": [8.24, 10.66, 5.15], "Hf14": [5.71, 2.35, 0.66], "Hf15": [7.97, 11.83, 8.65], "Hf16": [9.15, 7.39, 5.7], "Hf17": [7.79, 4.68, 6.71], "Hf18": [9.25, 2.15, 4.93], "O19": [7.54, 10.64, 6.95], "O20": [0.67, 1.09, 8.43], "O21": [11.48, 3.58, 7.49], "O22": [1.17, 6.86, 9.68], "O23": [1.81, 2.32, 6.34], "O24": [0.93, 4.69, 5.54], "O25": [10.71, 7.82, 8.32], "O26": [3.38, 10.98, 4.02], "O27": [9.76, 3.53, 10.1], "O28": [8.96, 8.13, 10.3], "O29": [9.8, 1.26, 1.34], "O30": [9.29, 5.88, 3.7], "O31": [0.27, 10.84, 6.74], "O32": [4.72, 10.29, 7.57], "O33": [9.98, 5.2, 1.3], "O34": [6.14, 0.87, 2.03], "O35": [3.28, 0.73, 7.89], "O36": [2.2, 9.01, 2.75], "O37": [5.1, 0.8, 10.74], "O38": [0.75, 9.47, 9.25], "O39": [7.55, 3.04, 0.27], "O40": [1.28, 7.79, 7.23], "O41": [2.63, 3.85, 2.88], "O42": [7.49, 4.55, 8.91], "O43": [5.82, 8.44, 6.19], "O44": [0.48, 3.04, 1.47], "O45": [7.77, 3.82, 4.8], "O46": [8.24, 8.19, 7.69], "O47": [6.71, 10.28, 9.63], "O48": [8.19, 11.91, 10.83], "O49": [2.85, 3.02, 0.34], "O50": [10.01, 11.86, 4.85], "O51": [3.21, 7.4, 0.32], "O52": [4.95, 3.49, 9.88], "O53": [6.02, 0.78, 8.04], "O54": [11.15, 2.63, 5.03], "O55": [9.58, 10.19, 8.83], "O56": [1.72, 5.28, 0.78], "O57": [2.62, 9.2, 5.48], "O58": [9.0, 2.96, 6.75], "O59": [11.02, 7.04, 5.2], "O60": [4.76, 8.36, 3.94], "O61": [8.16, 2.05, 8.95], "O62": [5.77, 5.23, 7.15], "O63": [3.35, 5.34, 9.81], "O64": [4.64, 2.51, 4.15], "O65": [10.49, 0.72, 9.95], "O66": [5.55, 7.44, 8.97], "O67": [5.17, 9.63, 1.46], "O68": [9.67, 0.57, 7.51], "O69": [6.45, 5.68, 0.0], "O70": [5.45, 6.95, 2.13], "O71": [7.2, 4.95, 2.42], "O72": [1.85, 6.92, 4.72], "O73": [10.32, 10.45, 0.78], "O74": [4.59, 5.15, 4.21], "O75": [0.56, 10.4, 4.23], "O76": [7.75, 9.99, 1.79], "O77": [9.26, 3.27, 3.03], "O78": [0.17, 5.55, 3.18], "O79": [9.28, 5.81, 6.89], "O80": [6.27, 10.54, 4.17], "O81": [7.31, 6.32, 5.37], "O82": [7.77, 7.42, 1.72], "O83": [2.49, 3.04, 8.75], "O84": [10.49, 7.73, 2.14], "O85": [10.0, 9.55, 5.61], "O86": [8.04, 8.71, 4.37], "O87": [7.51, 0.94, 4.7], "O88": [4.97, 3.69, 1.9], "O89": [4.8, 0.22, 5.76], "O90": [3.67, 6.99, 6.59], "Si91": [9.37, 8.56, 8.81], "Si92": [6.72, 6.18, 1.47], "Si93": [3.33, 3.66, 9.94], "Si94": [0.61, 7.98, 8.66], "Si95": [10.43, 6.18, 2.49], "Si96": [9.82, 11.92, 0.34], "Si97": [11.12, 10.73, 5.34], "Si98": [4.7, 0.16, 7.4], "Si99": [4.22, 3.85, 3.33], "Si100": [2.11, 9.98, 4.02], "Si101": [0.49, 3.26, 6.1], "Si102": [2.05, 1.76, 7.84], "Si103": [0.53, 5.99, 4.7], "Si104": [2.3, 6.34, 10.68], "Si105": [8.12, 3.38, 9.85], "Si106": [1.89, 3.8, 1.45], "Si107": [8.33, 4.56, 3.47], "Si108": [2.34, 7.66, 6.06], "K109": [0.41, 11.51, 2.31]}}, "gap_in_hse06_ev": 5.93, "gap_in_r2scan_ev": 4.77, "levels": [{"charges": "+1/0", "above_valence_edge_in_hse06_ev": 5.23, "below_conduction_edge_in_hse06_ev": 0.7, "above_valence_edge_in_r2scan_ev": 4.34, "notes_on_hse06": ["Here a carrier lies mainly on the film's atoms beyond the defect's first neighbours at charge 0, in a trap that the film has anyway or that the defect made."]}], "states_in_hse06": [{"charge": "+1", "unpaired_electrons": 0, "lowest_of_the_charges_tried_at_fermi_levels": "below 5.23 eV", "formation_energy_in_r2scan_ev": -5.29, "correction_included_in_hse06_ev": 0.38, "bonds_of_the_added_K": "O at 2.66, O at 2.74, O at 2.75, O at 2.78, O at 3.04, O at 3.04, O at 3.13 Å", "unpaired_electrons_tried_in_either_method": [0], "starts": {"HSE06": 1, "r²SCAN": 7}, "largest_force_ev_per_angstrom": 0.026, "relaxed_positions_of_atoms_that_moved_over_0.15_angstrom": {"O64": [4.52, 2.44, 4.09], "K109": [1.81, 13.18, 3.91]}}, {"charge": "0", "unpaired_electrons": 1, "carriers": "some trapped elsewhere in the film", "lowest_of_the_charges_tried_at_fermi_levels": "above 5.23 eV", "formation_energy_in_r2scan_ev": -0.95, "bonds_of_the_added_K": "O at 2.67, O at 2.73, O at 2.76, O at 2.77, O at 3.02, O at 3.03, O at 3.08 Å", "atoms_with_most_spin": [{"atom": "Hf3", "spin": 0.36, "from_the_added_atom_angstrom": 6.6, "bonds": "O at 2.05, O at 2.14, O at 2.15, O at 2.16, O at 2.25, O at 2.31, O at 2.35 Å"}, {"atom": "Hf8", "spin": 0.24, "from_the_added_atom_angstrom": 6.6, "bonds": "O at 2.02, O at 2.04, O at 2.05, O at 2.18, O at 2.24, O at 2.39 Å"}], "unpaired_electrons_tried_in_either_method": [1], "starts": {"HSE06": 2, "r²SCAN": 15}, "largest_force_ev_per_angstrom": 0.019, "relaxed_positions_of_atoms_that_moved_over_0.15_angstrom": {"Hf8": [5.39, 6.56, 5.34], "O40": [1.35, 7.66, 7.24], "O64": [4.49, 2.4, 4.08], "K109": [1.79, 13.19, 3.9]}}]}